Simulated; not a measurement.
{"material": "amorphous SiO₂/largely crystalline HfO₂ with an oxide layer of 75% W and 25% Y", "family": "dipole layers between amorphous silica and largely crystalline hafnia", "design": {"dopant": "Y", "codopant": "W", "share": 75}, "added_cations_1e14_per_cm2": {"W": 5.44, "Y": 1.81}, "method": "Learned potentials made this structure. NEP89 quenched the two films, and PET-MAD relaxed them, and then, with every mass set to 25 u, melted the middle of the stack at 5000 K, held it at 3200 K for 4.5 ps, cooled it to 1400 K in 9 ps and then to 100 K, and relaxed it. r²SCAN at 500 eV (PAW, Γ point, dipole correction) then relaxed it for up to 12 steps, towards 0.12 eV/Å. Atoms tagged 0 stayed where the potentials put them, and those tagged 2 moved as one body. The undoped stacks' and crystalline oxides' values were calculated beforehand in the DFT code, with the same PAW files. A threshold shift is the vacuum step of a blank, which is the same stack with a layer of HfO₂, less this stack's.", "check_against_measurements": "This method missed its check: for six elements, differences between mean shifts were 0.32 V off, where 0.25 was allowed and predicting no change gives 0.44. That supports a large change's direction, and not its size. The other quantities are unchecked. No measured shift was compared for W. Measured with Y alone, in other stacks: −0.14 V for 0.1 nm of its oxide, and −0.22 V for 0.7 nm (Zheng et al., IEEE Transactions on Electron Devices, 2022).", "limits": "There is no silicon channel, gate metal or fixed charge, and the layer was put at the interface by hand. The potentials have no explicit long-range electrostatics. PET-MAD's energies favour large dipoles more than r²SCAN's do, so it probably exaggerates differences between layers. The slab's free faces can set its gap. The melt's height is fixed by an assumed volume for each oxide, which the added thickness mostly repeats.", "note": "This is one small glass. Its step scatters from glass to glass by 0.6 to 1.2 V, depending on the layer, so only the mean of many is a prediction. A state's shares are as the DFT code divides it among the atoms, and another division would give other shares.", "zero_of_the_shifts": "The blank only adds HfO₂ to HfO₂, which should shift nothing, yet its vacuum step lies 0.26 ± 0.05 V from that of the stack with no layer, for an unknown cause. So the zero of these shifts is unsure by about that much, and those from the blank were mostly more negative than the measured ones. This layer's mean shift is negative from the blank and positive from the stack with no layer, so the calculation doesn't show which way it moves a threshold.", "threshold_shift_of_all_cells_V": {"mean": -0.235, "standard_error": 0.076, "cells": 127, "mean_from_the_stack_with_no_layer": 0.027}, "r2SCAN": {"vacuum_step_hafnia_less_silica_eV": -2.837, "slab_gap_eV": 1.302, "highest_filled_state_shares": {"O": 0.94, "Si": 0.05, "Hf": 0.0, "Y": 0.0, "W": 0.0}, "lowest_empty_state_shares": {"O": 0.37, "Si": 0.0, "Hf": 0.03, "Y": 0.0, "W": 0.6}, "threshold_shift_V": 1.134, "largest_force_left_eV_per_angstrom": 0.746, "dopants": {"W": {"effective_coordination_number": 4.61, "oxygen_bond_angstrom": 1.837, "share_of_its_oxygens_on_Si": 0.17, "share_of_its_oxygens_on_Hf": 0.5}, "Y": {"effective_coordination_number": 5.17, "oxygen_bond_angstrom": 2.274, "share_of_its_oxygens_on_Si": 0.29, "share_of_its_oxygens_on_Hf": 0.5}}, "Si_O_Si_bridges": 45, "oxygens_on_one_Si": 7, "O_O_bonds": 0}, "structure_from_the_learned_potentials": {"cell_angstrom": [10.5, 10.5, 30.0], "elements": "O O O O O Si Si Si Si O Si Si O O O O O O O O Si Si O O Si Si O O O O Si O O Si Si O O Si O O Si Si Si Si O Si O O O O O O Si Si O O O Si O O O O O Si O O O O O Si O O Hf O Hf Hf Hf Hf O O O O O O O O O O O Hf O O O O O O O O O O O O O O Hf Hf Hf O O O O O Hf Hf Hf O O O O O Hf Hf Hf Hf Hf Hf O Hf O Hf Hf O O O O O Hf Hf O O Hf O O O O O O O O O O O Y O O W W O O W O W O W Y O O O O O W O O", "tags": "01101001111001001110010101100011110000111111101110000111000000000011100122111121112121122122212112121221121221212121121212212222112211112122211211111111111111111111111111111", "positions_angstrom": [[1.5, 6.109, 8.587], [2.276, 2.42, 12.382], [9.91, 10.126, 11.939], [9.453, 1.032, 5.26], [0.103, 7.187, 13.394], [4.208, 8.184, 6.265], [9.647, 2.476, 6.055], [9.297, 5.981, 13.304], [9.46, 9.346, 10.562], [3.94, 9.352, 10.702], [7.391, 4.605, 9.571], [3.072, 6.487, 8.454], [7.533, 4.379, 7.956], [9.962, 4.848, 12.39], [8.498, 3.562, 5.642], [2.8, 2.696, 7.579], [2.022, 1.376, 9.788], [1.066, 3.832, 10.388], [5.676, 7.554, 11.609], [9.347, 2.106, 7.618], [7.524, 4.675, 6.37], [10.024, 4.11, 10.901], [7.769, 8.031, 7.699], [3.632, 3.15, 10.272], [6.704, 9.218, 7.729], [0.077, 6.81, 9.006], [8.045, 8.587, 10.836], [3.265, 4.152, 5.495], [8.193, 6.123, 5.986], [9.105, 8.671, 5.459], [2.135, 2.68, 10.797], [5.403, 2.513, 12.294], [9.174, 0.218, 9.709], [6.284, 1.157, 12.185], [9.963, 10.041, 5.772], [0.976, 9.902, 5.252], [5.645, 8.907, 6.544], [2.952, 1.328, 8.444], [6.034, 0.51, 10.758], [9.954, 1.126, 14.013], [7.251, 7.225, 11.234], [4.134, 7.782, 11.144], [9.457, 1.16, 12.376], [4.847, 3.697, 11.184], [9.916, 5.682, 9.927], [2.338, 2.895, 6.023], [7.834, 1.271, 12.529], [3.65, 6.782, 9.976], [7.257, 6.172, 10.01], [3.351, 7.867, 7.618], [0.69, 3.065, 5.89], [9.98, 10.101, 7.394], [4.397, 5.188, 6.133], [5.005, 10.211, 9.818], [5.852, 9.064, 9.08], [4.265, 4.727, 12.248], [5.934, 4.643, 5.93], [2.359, 10.478, 5.867], [3.961, 5.355, 7.702], [3.424, 9.337, 5.445], [2.252, 0.192, 7.499], [2.692, 1.472, 5.273], [4.458, 0.77, 8.708], [8.807, 7.499, 6.592], [10.143, 7.243, 7.455], [4.354, 6.725, 5.518], [10.487, 8.26, 9.882], [8.529, 3.735, 10.303], [6.003, 3.97, 10.113], [9.003, 0.622, 8.175], [7.481, 0.161, 7.746], [3.068, 7.679, 12.469], [4.003, 5.045, 24.319], [5.153, 3.294, 24.744], [0.416, 10.408, 18.731], [5.508, 3.357, 19.444], [0.363, 6.906, 19.165], [0.385, 3.216, 19.318], [10.403, 3.304, 24.748], [1.558, 10.302, 20.669], [4.167, 6.975, 20.531], [1.632, 3.214, 21.064], [2.711, 3.302, 24.695], [8.025, 6.671, 12.56], [5.473, 5.045, 22.93], [6.842, 3.238, 21.104], [7.139, 8.15, 18.95], [5.472, 8.547, 22.927], [10.399, 10.303, 24.743], [8.189, 8.43, 20.533], [7.958, 10.301, 24.693], [8.0, 8.551, 22.736], [5.474, 1.548, 22.925], [2.118, 7.97, 15.505], [2.708, 10.299, 24.69], [9.933, 1.276, 19.752], [4.258, 1.776, 19.013], [2.752, 1.554, 22.735], [1.655, 6.916, 21.065], [2.75, 8.552, 22.731], [9.404, 6.582, 20.529], [5.15, 10.298, 24.74], [5.148, 6.796, 24.743], [6.999, 4.96, 19.148], [5.78, 6.745, 19.197], [1.338, 10.304, 23.217], [3.001, 1.508, 20.585], [8.001, 5.05, 22.738], [10.399, 6.8, 24.744], [1.921, 8.392, 18.566], [7.956, 6.804, 24.694], [7.24, 0.066, 15.502], [6.592, 3.298, 23.218], [8.187, 1.648, 20.659], [1.342, 3.304, 23.22], [4.083, 10.276, 20.846], [4.338, 5.024, 18.995], [8.003, 1.553, 22.737], [9.411, 3.447, 20.769], [7.96, 3.301, 24.695], [2.941, 5.128, 20.592], [4.001, 8.547, 24.316], [9.251, 8.55, 24.321], [8.206, 5.016, 20.721], [6.588, 6.797, 23.219], [9.254, 5.05, 24.322], [2.707, 6.802, 24.686], [4.006, 1.547, 24.319], [2.997, 3.793, 16.689], [3.588, 1.891, 17.114], [6.589, 10.299, 23.218], [0.222, 8.552, 22.931], [4.112, 3.374, 20.916], [7.076, 1.896, 18.918], [9.96, 8.865, 19.566], [1.414, 5.081, 19.232], [9.255, 1.553, 24.322], [3.021, 8.664, 20.661], [0.224, 1.556, 22.932], [2.752, 5.047, 22.733], [1.336, 6.801, 23.215], [5.327, 3.325, 17.316], [4.647, 8.994, 15.572], [0.222, 5.052, 22.929], [5.671, 0.097, 13.335], [6.031, 6.011, 17.159], [6.856, 6.765, 21.093], [7.457, 10.298, 20.992], [4.386, 1.555, 15.099], [0.428, 10.245, 16.564], [1.748, 1.691, 18.644], [8.838, 0.29, 17.725], [8.42, 5.16, 16.831], [5.549, 0.68, 17.049], [10.062, 2.406, 11.643], [7.446, 1.206, 17.175], [4.509, 4.989, 16.7], [9.79, 6.595, 17.648], [4.859, 4.842, 15.005], [0.855, 0.482, 14.978], [1.648, 9.815, 13.958], [5.438, 0.038, 15.155], [4.556, 8.329, 18.278], [1.863, 7.32, 13.821], [3.367, 3.531, 13.799], [3.434, 6.522, 16.899], [8.961, 5.572, 14.8], [2.205, 5.653, 14.097], [3.014, 10.268, 17.049], [7.914, 2.643, 16.342], [3.227, 8.462, 17.11], [1.924, 1.825, 15.434], [9.649, 3.834, 18.014]]}, "structure_after_r2SCAN": {"cell_angstrom": [10.5, 10.5, 30.0], "elements": "O O O O O Si Si Si Si O Si Si O O O O O O O O Si Si O O Si Si O O O O Si O O Si Si O O Si O O Si Si Si Si O Si O O O O O O Si Si O O O Si O O O O O Si O O O O O Si O O Hf O Hf Hf Hf Hf O O O O O O O O O O O Hf O O O O O O O O O O O O O O Hf Hf Hf O O O O O Hf Hf Hf O O O O O Hf Hf Hf Hf Hf Hf O Hf O Hf Hf O O O O O Hf Hf O O Hf O O O O O O O O O O O Y O O W W O O W O W O W Y O O O O O W O O", "tags": "01101001111001001110010101100011110000111111101110000111000000000011100122111121112121122122212112121221121221212121121212212222112211112122211211111111111111111111111111111", "positions_angstrom": [[1.5, 6.109, 8.587], [2.325, 2.423, 12.39], [9.967, 10.124, 11.906], [9.453, 1.032, 5.26], [0.251, 7.217, 13.266], [4.208, 8.184, 6.265], [9.647, 2.476, 6.055], [9.451, 6.004, 13.163], [9.501, 9.35, 10.531], [4.04, 9.398, 10.746], [7.434, 4.601, 9.555], [3.072, 6.487, 8.454], [7.533, 4.379, 7.956], [10.091, 4.831, 12.301], [8.498, 3.562, 5.642], [2.8, 2.696, 7.579], [2.018, 1.368, 9.79], [1.187, 3.902, 10.335], [5.754, 7.544, 11.593], [9.347, 2.106, 7.618], [7.524, 4.675, 6.37], [10.117, 4.143, 10.788], [7.769, 8.031, 7.699], [3.686, 3.063, 10.262], [6.704, 9.218, 7.729], [0.096, 6.828, 8.982], [8.082, 8.604, 10.796], [3.265, 4.152, 5.495], [8.193, 6.123, 5.986], [9.105, 8.671, 5.459], [2.158, 2.673, 10.788], [5.5, 2.544, 12.249], [9.195, 0.23, 9.708], [6.434, 1.233, 12.055], [9.963, 10.041, 5.772], [0.976, 9.902, 5.252], [5.645, 8.907, 6.544], [2.952, 1.328, 8.444], [6.151, 0.596, 10.635], [10.209, 1.258, 13.837], [7.317, 7.229, 11.188], [4.232, 7.806, 11.093], [9.588, 1.198, 12.245], [4.889, 3.693, 11.12], [9.931, 5.684, 9.88], [2.338, 2.895, 6.023], [7.976, 1.397, 12.425], [3.682, 6.814, 9.957], [7.296, 6.17, 9.98], [3.351, 7.867, 7.618], [0.69, 3.065, 5.89], [9.98, 10.101, 7.394], [4.397, 5.188, 6.133], [5.061, 10.247, 9.801], [5.867, 9.058, 9.087], [4.284, 4.752, 12.14], [5.934, 4.643, 5.93], [2.359, 10.478, 5.867], [3.961, 5.355, 7.702], [3.424, 9.337, 5.445], [2.252, 0.192, 7.499], [2.692, 1.472, 5.273], [4.458, 0.77, 8.708], [8.807, 7.499, 6.592], [10.143, 7.243, 7.455], [4.354, 6.725, 5.518], [10.524, 8.259, 9.873], [8.585, 3.743, 10.284], [6.049, 3.961, 10.072], [9.003, 0.622, 8.175], [7.481, 0.161, 7.746], [3.192, 7.674, 12.429], [4.59, 5.074, 23.939], [5.74, 3.323, 24.364], [0.947, 10.39, 18.402], [6.039, 3.421, 19.1], [0.83, 6.907, 18.819], [0.885, 3.239, 19.146], [10.99, 3.332, 24.368], [2.143, 10.325, 20.222], [4.742, 6.893, 20.409], [2.196, 3.232, 20.713], [3.298, 3.33, 24.314], [8.147, 6.678, 12.484], [6.06, 5.074, 22.55], [7.401, 3.277, 20.718], [7.528, 8.23, 18.614], [6.059, 8.576, 22.547], [10.986, 10.332, 24.363], [8.666, 8.46, 20.158], [8.544, 10.33, 24.313], [8.586, 8.58, 22.356], [6.061, 1.577, 22.545], [2.336, 8.092, 15.414], [3.295, 10.327, 24.31], [10.455, 1.303, 19.376], [4.761, 1.861, 18.66], [3.339, 1.582, 22.355], [2.219, 6.98, 20.656], [3.337, 8.581, 22.351], [9.918, 6.62, 20.218], [5.737, 10.326, 24.36], [5.734, 6.824, 24.362], [7.412, 5.038, 18.821], [6.23, 6.791, 18.95], [1.925, 10.332, 22.837], [3.575, 1.503, 20.23], [8.588, 5.078, 22.358], [10.986, 6.829, 24.364], [2.253, 8.4, 18.186], [8.543, 6.833, 24.313], [7.639, 0.157, 15.184], [7.178, 3.326, 22.838], [8.713, 1.663, 20.291], [1.928, 3.333, 22.839], [4.633, 10.312, 20.532], [4.8, 5.086, 18.613], [8.59, 1.582, 22.357], [9.993, 3.371, 20.699], [8.547, 3.33, 24.315], [3.483, 5.164, 20.233], [4.588, 8.575, 23.936], [9.838, 8.579, 23.941], [8.823, 4.962, 20.269], [7.174, 6.826, 22.839], [9.841, 5.079, 23.942], [3.294, 6.831, 24.306], [4.593, 1.576, 23.939], [3.521, 3.87, 16.262], [3.954, 1.932, 16.832], [7.176, 10.328, 22.838], [0.809, 8.581, 22.551], [4.675, 3.427, 20.578], [7.544, 1.924, 18.592], [10.43, 8.905, 19.241], [1.918, 5.09, 18.897], [9.842, 1.581, 23.942], [3.642, 8.65, 20.207], [0.811, 1.585, 22.551], [3.339, 5.076, 22.353], [1.923, 6.83, 22.835], [5.907, 3.431, 16.948], [5.08, 8.924, 15.462], [0.809, 5.08, 22.549], [5.924, 0.075, 13.164], [6.506, 6.132, 16.827], [7.415, 6.776, 20.722], [7.962, 10.329, 20.655], [4.713, 1.508, 14.882], [0.793, 10.351, 16.253], [2.237, 1.807, 18.278], [9.203, 0.187, 17.468], [8.763, 5.241, 16.677], [5.992, 0.745, 16.787], [10.224, 2.384, 11.436], [7.934, 1.209, 16.855], [5.088, 5.021, 16.32], [10.244, 6.661, 17.303], [5.401, 4.862, 14.633], [1.174, 0.587, 14.674], [1.901, 9.843, 13.696], [5.808, 0.034, 14.984], [4.747, 8.378, 18.338], [1.993, 7.361, 13.751], [3.511, 3.566, 13.737], [4.01, 6.661, 16.509], [9.174, 5.598, 14.661], [2.358, 5.713, 14.099], [3.424, 10.309, 16.832], [8.616, 2.648, 16.162], [3.644, 8.474, 16.827], [2.272, 1.89, 15.214], [9.838, 4.162, 18.318]]}, "run_times": ["melt and quench of 2 cells with the learned potential PET-MAD, 64 runs (173 atoms): 2,105 to 6,368 s each on 4 vCPUs (AMD EPYC, Intel Xeon).", "r²SCAN relaxation, 128 runs (173 atoms): 142 to 796 s each on 16 vCPUs (AMD EPYC, Intel Xeon).", "HSE06 single point, 4 runs (173 atoms): 520 to 941 s each on 16 vCPUs (AMD EPYC, Intel Xeon)."]}